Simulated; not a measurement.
{"formula": "CuInS2", "space_group": "I-42d", "property": "barrier to an ion's migration", "of": {"ion": "Cu", "charge": 1, "mechanism": "interstitial", "path": "the easiest"}, "method": {"name": "r²SCAN in a supercell, on paths from nudged elastic bands in the learned potential PET-MAD", "program": "The DFT code, with UPET 0.3.1 and ASE 3.30 for the paths", "known_error": "For insulators' own interstitials we have compared only four barriers with measurements, and plain r²SCAN was 0.2 to 0.4 eV too low for F in three fluorites, and 0.06 for Ag in AgBr."}, "notes": ["The barrier is the least energy, above the lowest form of one isolated interstitial, at which the hops that were found join into an endless path. The energy to make the interstitial, its binding to other defects, and zero-point motion are left out.", "The supercell has 64 atoms and repeats every 11.0 Å, with the crystal's lattice held. The interstitial is made by adding Cu⁺, against a uniform background charge, so no polaron goes with it.", "The potential's own figures, the hops' lengths and the size corrections come from structures that the learned potential PET-MAD relaxed and DFT didn't. The potential was trained on r²SCAN, and has no notion of charge.", "Each energy has its own size correction, for the strain between the defect and its periodic copies, which the potential finds in a cell of 320 atoms.", "The search follows a limited number of forms and hops, and can miss a lower path.", "Fixed settings of the search for hops, unless a run says otherwise: BFGS relaxes the defect's forms to 0.015 eV/Å or for 150 steps, whichever comes first. Each hop is first relaxed halfway along, in up to 5 of the roomiest ways past the atoms in between. Only hops that may bear on a barrier, and a few more, get a band, by one of those ways. Another way gets one only if its middle lies below that band's top, so a lower way can be missed. A band starts with 5 to 9 images between its ends, and has springs of 1 eV/Å² and the improved tangent. FIRE moves it to 0.3 eV/Å or for 25 steps, and then, with its top image climbing and looser limits for the others, to 0.04 eV/Å or for 80 steps. A band that passes a resting place is split there. A top image that hasn't settled is then moved on its own, by BFGS. A hop is given up if its ends relax to other places, if over 0.12 eV/Å is left on its top image, or if an atom jumps over 2.2 Å between images. In a larger cell BFGS relaxes each form and saddle to 0.01 eV/Å or for 110 steps, with a saddle kept from moving along its unstable mode, or along its band if none is found. It counts as lost there if its fastest atom's distance to one of its 4 nearest neighbours changes by over 0.3 Å. Any band still running 120 minutes into the search is stopped, and so is any relaxation at 180 minutes.", "Fixed settings of the denser bands in PET-MAD: up to 12 hops that still have no saddle, and may decide the easiest path or the barrier that was asked for, get such bands from two starts, and keep the lower. Those have 7 to 35 images between their ends, whatever number the run has set, and springs of 5 eV/Å². FIRE moves them whole for up to 250 steps, and only then do their top images climb, by BFGS. They are given up 220 minutes into the search, and in this potential the search's other two limits on time are 180 minutes longer than usual.", "Fixed settings of DFT's correction of a hop: it takes up to 10 quasi-Newton steps, which start from the potential's force constants and move no atom over 0.2 Å. They end once the next is predicted to change the energy by under 0.02 eV, or 0.06 after the last that is allowed, and that change is added. A saddle whose first forces reach 0.15 eV/Å (rms) is also tested by a step off it, if any step is left.", "The remaining notes are on the crystal's structure and ground state.", "r²SCAN puts Cu's and Ag's filled d levels too high, so such a compound's gap is typically 0.6 to 1.1 eV too narrow, and can close."], "caution": "Some of these results are doubtful; see the notes after them.", "structure": {"cell": {"a": 5.522, "c": 11.131}, "sites": [["Cu", "4a", 0, 0, 0], ["In", "4b", 0, 0, 0.5], ["S", "8d", 0.2217, 0.25, 0.125]], "relaxed_in": "r²SCAN", "starting_structure": "a measured one from the Crystallography Open Database"}, "values": {"barrier_eV": 0.06, "path_crosses_the_crystal": "along a, or along a like direction in a separate row", "hops_calculated_in_DFT": [{"between": "form B and form A", "atoms_move_by_Å": [1.56, 1.2], "saddle_above_the_lowest_form_eV": 0.06}], "energy_above_the_lowest_form_eV": {"form B": 0.0, "form A": 0.03}, "neighbours_of_the_ion_that_moves_farthest": {"at_the_limiting_saddle": "2 S at 2.13 to 2.17 Å, 1 more S at 3.03 Å and 3 In at 3.04 to 3.42 Å", "nearest_other_atom_there": "Cu at 2.38 Å", "nearest_S_there_had_they_not_moved": "1.76 to 2.13 Å"}, "size_correction_in_the_barrier_eV": 0.01, "by_the_learned_potential_alone": {"barrier_eV": 0.08, "energies_along_the_limiting_hop_without_size_correction_eV": [0.08, 0.1, 0.07, 0.06, 0.07, 0.07, 0.0], "limiting_hop_bows_by_Å": 0.5}}, "ground_state": {"method": "r²SCAN", "program": "dft", "energy_above_hull_meV_per_atom": 0, "magnetic_order": "none"}, "notes_on_the_results": {"notes": ["As the potential relaxes it, without DFT, the interstitial can rest in several forms. Form A is at (0.50, 0.00, 0.00), with 4 S at 2.40 to 2.44 Å, 3 In at 2.88 to 2.95 Å and 3 Cu at 2.67 to 2.74 Å. Form B, which is 0.04 eV higher, is a pair of Cu atoms 2.40 Å apart, in place of one on a site of Cu. Form C, which is 0.15 eV higher, is a pair of Cu atoms 2.36 Å apart, in place of one on a site of Cu.", "The potential's figures are counted from its own lowest form, which it puts 0.04 eV below the one that is lowest in r²SCAN.", "For the lowest interstitial and the other form, DFT's energy is that of a structure which the potential relaxed and DFT didn't, since DFT's forces on it were already small.", "On the potential's interstitial and saddle, r²SCAN found forces of 0.04 eV/Å (rms). Relaxing the saddle in r²SCAN moved atoms by up to 0.10 Å. That took 1 step for the saddle.", "Of 20 candidate hops, the potential has a finished band for 17. With no correction for the cell's size, it has the limiting hop's top at 0.10 eV. The lowest hops that this calculation left to the potential are one from form A to form C, in which 2 atoms move together, by 2.05 and 1.24 Å, with its top at 0.15 eV; one from form A to form C, in which 2 atoms move together, by 2.21 and 1.34 Å, at 0.15 eV; one from form A to form C, in which 2 atoms move together, by 2.19 and 1.34 Å, at 0.18 eV. Those with no finished band include one from form C to form C, in which 3 atoms move, by 1.46, 1.24 and 1.24 Å, whose roughly relaxed middle lies at 0.42 eV.", "Joining hops into one network in all three directions takes 0.17 eV without a size correction, by a calculation that rests partly on structures which only the potential relaxed.", "In the supercell the potential has 0.10 eV for the saddle that limits its own easiest path, and on the same structures, with no atom moved, a second potential, PET-OMat, has 0.07 eV."]}, "run_times": {"this_property": ["The learned potential PET-MAD, relaxations and nudged elastic bands for an interstitial's hops, then single points of the smaller cell in PET-OMat (65 atoms, at least 17 paths, minima and saddles relaxed again with 321 atoms): 29 min on 16 vCPUs (AMD EPYC).", "The learned potential PET-MAD, finite-difference Hessian to precondition DFT's steps, 3 runs (65 atoms): 47 to 54 s each on 4 vCPUs (Intel Xeon), summing to 2.5 min.", "r²SCAN single point, 4 runs (65 atoms, 9 k-points, charged cell): 33 to 37 s each on 16 vCPUs (AMD EPYC), summing to 2.3 min.", "Together these used 8.6 vCPU-hours."]}}